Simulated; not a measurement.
{"formula": "TiTa2Nb3", "space_group": "C2/m", "property": "relaxed structure and formation energy", "method": {"name": "r²SCAN", "program": "dft", "known_error": "On alloys and other crystals with few anions or none in our tests, it missed measured formation enthalpies by 0.05 eV per atom and volumes by 1.5% on average. Its competing phases and elements may have used any of our builds. Put on one zero, their energies agreed within 0.13 meV per atom in nine of ten, but about one magnetic run in fifty ended in another state."}, "notes": ["A learned potential took the relaxation's first steps, and DFT finished it. No distortion of lower symmetry was looked for, except any that an order of spins or orbitals brings, so the crystal may be unstable against one.", "The values with spin–orbit coupling rest on a further run, with no atom moved. All the others leave it out.", "The hull is built from a list of measured and predicted phases of these elements, in the same method. Most of those were relaxed by a learned potential and then loosely by DFT, which in a few left the potential's cell as it was.", "In our tests the cohesive energies of 22 transition metals missed by 0.4 eV per atom on average, and a compound carries its elements' errors in proportion.", "The states at the Fermi level are averaged over about 0.1 eV.", "A label such as Ta1 counts that element's sites, in the structure's order.", "The formation energy is relative to ω-Ti (lower in r²SCAN than its usual form), bcc Ta and bcc Nb.", "Our list of phases has no other structure of this formula, so none was compared."], "structure": {"cell": {"a": 13.957, "b": 4.652, "c": 8.079, "beta": 125.28}, "sites": [["Ti", "4i", 0.1269, 0, 0.1275], ["Ta", "4i", 0.211, 0, 0.8747], ["Ta", "4i", 0.4616, 0, 0.1289], ["Nb", "4i", 0.0411, 0, 0.374], ["Nb", "4i", 0.2902, 0, 0.6199], ["Nb", "4i", 0.3759, 0, 0.3768]], "relaxed_in": "r²SCAN", "before_relaxation": {"source": "a calculated one from the Alexandria database", "space_group": "C2/m", "cell": {"a": 13.977, "b": 4.669, "c": 8.13, "beta": 125.42}, "sites": [["Ti", "4i", 0.1275, 0, 0.1286], ["Ta", "4i", 0.2098, 0, 0.8745], ["Ta", "4i", 0.4605, 0, 0.1263], ["Nb", "4i", 0.0412, 0, 0.3735], ["Nb", "4i", 0.2907, 0, 0.6217], ["Nb", "4i", 0.3763, 0, 0.3765]]}}, "values": {"formation_energy_eV_per_atom": 0.022, "energy_above_hull_meV_per_atom": 27, "cohesive_energy_eV_per_atom": 6.63, "band_gap_eV": 0.0, "states_at_fermi_level_per_eV_per_atom": 1.49, "unenhanced_sommerfeld_coefficient_mJ_per_K2_per_mol_of_atoms": 3.51, "density_g_per_cm3": 10.68, "volume_Å3_per_atom": 17.84, "magnetic_order": "none", "formation_energy_with_spin_orbit_eV_per_atom": 0.02, "band_gap_with_spin_orbit_eV": 0.0, "states_at_fermi_level_with_spin_orbit_per_eV_per_atom": 1.49, "dimensions_of_bonding": 3, "is_polar": false, "nearest_neighbours_Å": {"Nb–Nb": 2.81, "Ta–Nb": 2.83, "Ti–Nb": 2.84}, "neighbours": {"Ti": "6 Nb (4 at 2.84 to 2.86 and 2 at 3.25 to 3.31 Å), 7 Ta (3 at 2.88, 2 at 3.25 and 2 at 3.28 Å) and 1 Ti at 2.89 Å", "Ta1": "6 Nb (4 at 2.84 to 2.87 and 2 at 3.30 to 3.31 Å), 5 Ta (2 at 2.85, 1 at 2.86 and 2 at 3.34 Å) and 3 Ti (1 at 2.88 and 2 at 3.25 Å)", "Ta2": "6 Nb (4 at 2.83 to 2.86 and 2 at 3.26 to 3.36 Å), 4 Ta (1 at 2.84, 1 at 2.86 and 2 at 3.34 Å) and 4 Ti (2 at 2.88 and 2 at 3.28 Å)", "Nb1": "4 Ta (2 at 2.83, 1 at 2.87 and 1 at 3.30 Å), 8 Nb (4 at 2.84 to 2.86 and 4 at 3.28 to 3.29 Å) and 2 Ti at 2.86 and 3.31 Å", "Nb2": "8 Nb (4 at 2.81 to 2.84 and 4 at 3.29 to 3.30 Å), 3 Ta (1 at 2.83, 1 at 2.84 and 1 at 3.36 Å) and 3 Ti (2 at 2.86 and 1 at 3.25 Å)", "Nb3": "8 Nb (4 at 2.83 to 2.85 and 4 at 3.28 to 3.30 Å), 1 Ti at 2.84 Å and 5 Ta (3 at 2.86, 1 at 3.26 and 1 at 3.31 Å)"}, "lowest_mixture_of_other_formulas": [{"formula": "Ta2Nb3", "space_group": "C2/m", "share_of_atoms": 0.833, "formation_energy_eV_per_atom": -0.005, "structure_is_by_analogy": true}, {"formula": "Ti", "share_of_atoms": 0.167}], "energy_above_that_mixture_meV_per_atom": 27}, "notes_on_the_results": {"notes": ["The relaxed crystal is itself among the listed phases, one from Alexandria.", "No lower state came from starting with parallel or opposed spins."]}, "run_times": {"relaxation_and_ground_state": ["The learned potential PET-MAD, first guess at the structure, which DFT may not use (12 atoms): 10 s on 4 vCPUs (AMD EPYC).", "r²SCAN single point, 2 runs (12 atoms): 16 s (144 k-points, light settings) and 32 s (45 k-points, spin-polarised) on 4 vCPUs (AMD EPYC).", "r²SCAN single point, 20 runs: from 8 s (12 atoms, 240 k-points, light settings) to 37 s (24 atoms, 120 k-points, spin-polarised, light settings) on 16 vCPUs (AMD EPYC), summing to 6.9 min.", "r²SCAN relaxation, 2 runs (12 atoms): 14 s (192 k-points, 8 steps) and 37 s (432 k-points, 6 steps) on 16 vCPUs (AMD EPYC).", "r²SCAN single point with band energies (12 atoms, 240 k-points, bands at 298 k-points): 24 s on 16 vCPUs (AMD EPYC).", "r²SCAN single point with density of states (12 atoms, 108 k-points, 864-point k-mesh for the density of states): 15 s on 16 vCPUs (AMD EPYC).", "r²SCAN+SOC single point with density of states (12 atoms, 108 k-points, 864-point k-mesh for the density of states): 63 s on 16 vCPUs (AMD EPYC).", "Together these used 2.6 vCPU-hours."]}}